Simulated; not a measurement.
{"formula": "LiCrGe2O6", "space_group": "P2_1/c", "property": "the elastic constants, and the bulk, shear and Young's moduli", "method": {"name": "small strains, starting from the crystal as relaxed in LDA", "program": "our DFT code", "run_in": "LDA", "as_run": ["Our DFT code strained the relaxed crystal, in LDA."], "in_general": "The cell is strained slightly along each independent direction, its atoms are relaxed, and the elastic constants are read from the stresses, in the ground state's own method and magnetic order. The moduli are Hill's means for a dense polycrystal at 0 K. They say how a perfect crystal gives at first, and nothing of when it yields or breaks. Our DFT code, VASP or ABINIT gives the forces and stresses, and our own scripts fit the constants to them. Outside our DFT code they also relax the atoms, and they correct VASP's stress for its cutoff."}, "notes": ["Our DFT code strained the relaxed crystal, in LDA."], "values": {"bulk_modulus_in_GPa": 117, "shear_modulus_in_GPa": 58, "Young's_modulus_in_GPa": 149}, "structure": {"cell": {"a": 9.47, "b": 8.561, "c": 5.233, "beta": 103.02}, "sites": [["Li", "4e", 0.2413, 0.0123, 0.4556], ["Cr", "4e", 0.2481, 0.663, 0.4534], ["Ge", "4e", 0.0557, 0.1568, 0.8307], ["Ge", "4e", 0.454, 0.1535, 0.225], ["O", "4e", 0.1152, 0.1816, 0.172], ["O", "4e", 0.1333, 0.5082, 0.2376], ["O", "4e", 0.1358, 0.6663, 0.7344], ["O", "4e", 0.3556, 0.6639, 0.1751], ["O", "4e", 0.3815, 0.2026, 0.4961], ["O", "4e", 0.3866, 0.5314, 0.6613]], "relaxed_in": "LDA", "starting_structure": "a measured one from the Crystallography Open Database"}, "notes_on_the_results": {"notes": ["Elastic constants in GPa (atoms relaxed under strains of about 1%, x along a and y in the plane of a and b): C₁₁ = 206, C₁₂ = 96.5, C₁₃ = 82.9, C₂₂ = 184, C₂₃ = 69.1, C₃₃ = 173, C₄₄ = 57.7, C₅₅ = 70.3, C₆₆ = 62.7, C₁₅ = 10.5, C₂₅ = 6.9, C₃₅ = −1.4, C₄₆ = 9.6.", "A polycrystal, by Hill's mean: bulk modulus 117 GPa, shear modulus 58.1 GPa, Young's modulus 149 GPa, Poisson's ratio 0.29."]}, "run_times": {"this_calculation": ["Our DFT code, LDA relaxation in a fixed cell for the elastic constants, 9 runs (40 atoms, 54 k-points, spin-polarised): from 96 s (6 steps) to 3.1 min (5 steps) on 16 vCPUs, summing to 19 min."]}}